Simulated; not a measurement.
{"formula": "Sr2GaGeN", "space_group": "P2_1/m", "property": "orbital make-up of the electronic states", "method": {"name": "r²SCAN, with Löwdin's projections of the states", "program": "our DFT code", "known_error": "In our tests on 61 crystals, our DFT code and VASP agreed within 0.05 eV on a centre and 1 point on a share nine times in ten, but another choice of orbitals often changes a share by 10 to 60% of itself, and typically moves a centre by 0.1 eV, or by 0.3 for an early metal's d and 0.7 for a metal's p."}, "notes": ["Our DFT code projects the states on free atoms' orbitals, made orthogonal by Löwdin's method, and our own script averages over energy, so counts and shares are approximate.", "A shell's centre is the mean energy of the middle 80% of its filled states, over all its element's atoms, and its marks are the means around their 10% and 90% points. Its count includes its share of the bonds, so a formally empty shell has one too.", "What a shell has below the lowest energy that is counted, as in the 2s bands of N, O and F, is left out, so its count can be short.", "Energies are from the valence-band top, and states are counted down to −12 eV, or −17 for Ga 4s and Ge 4s. A shell may have gaps between its marks, so its centre is a mean and needn't be a level. Weight in a distant band can pull a mark far out, and the centre too.", "The shares of the highest filled and the lowest empty state are means over any states that are degenerate with them. Those within 0.3 eV can differ, since a flatter band nearby can outweigh that state.", "The rest of the states lies in shells that aren't named, such as most elements' outer s, or in no orbital, as between the atoms. Most metals' empty p shells aren't projected on, so their neighbours' counts and shares take in part of that weight.", "The empty d shell of Sr is projected on for the shares, and not for the counts.", "The d shell of Sr is wide enough to take in part of the neighbours' states, so its weight in the filled states can be too high."], "caution": "The crystal's structure or ground state is in some doubt; see the notes after the results.", "structure": {"cell": {"a": 6.914, "b": 4.065, "c": 8.769, "beta": 108.61}, "sites": [["Sr", "2e", 0.1871, 0.25, 0.3778], ["Sr", "2e", 0.2017, 0.25, 0.9662], ["Ga", "2e", 0.5351, 0.25, 0.7531], ["Ge", "2e", 0.6748, 0.25, 0.2986], ["N", "2e", 0.8223, 0.25, 0.8292]], "relaxed_in": "r²SCAN", "starting_structure": "a calculated one from the Materials Project"}, "values": {"filled_shells": {"Ga 4s": {"electrons_per_atom": 1.1, "centre_eV": -7.06, "lower_mark_eV": -12.2, "upper_mark_eV": -4.2}, "Ga 4p": {"electrons_per_atom": 1.9, "centre_eV": -3.57, "lower_mark_eV": -8.8, "upper_mark_eV": -1.2}, "Ge 4s": {"electrons_per_atom": 1.5, "centre_eV": -8.08, "lower_mark_eV": -9.4, "upper_mark_eV": -3.7}, "Ge 4p": {"electrons_per_atom": 3.6, "centre_eV": -1.81, "lower_mark_eV": -4.7, "upper_mark_eV": -0.9}, "N 2p": {"electrons_per_atom": 4.6, "centre_eV": -2.53, "lower_mark_eV": -4.3, "upper_mark_eV": -1.3}}, "shares_within_0.3_eV_of_the_valence_band_top_percent": {"Ge 4p": 53, "N 2p": 20, "Ga 4p": 18, "Sr 4d": 5, "Ge 4s": 1, "the rest": 2}, "shares_within_0.3_eV_of_the_conduction_band_bottom_percent": {"Sr 4d": 51, "Ga 4p": 32, "N 2p": 7, "Ge 4p": 5, "Ga 4s": 1, "the rest": 5}, "shares_of_the_highest_filled_state_percent": {"Ge 4p": 56, "N 2p": 22, "Ga 4p": 19, "the rest": 2}, "shares_of_the_lowest_empty_state_percent": {"Sr 4d": 50, "Ga 4p": 38, "N 2p": 8, "the rest": 3}}, "ground_state": {"method": "r²SCAN", "program": "our DFT code", "energy_above_hull_meV_per_atom": 0, "magnetic_order": "none"}, "notes_on_the_results": {"notes": ["The remaining notes are on the crystal's structure and ground state.", "In r²SCAN, a gap as narrow as this crystal's is often half the real one, or less."]}, "run_times": {"this_property": ["Our DFT code, r²SCAN single point with density of states, 2 runs (10 atoms, 140 k-points, 882-point k-mesh for the density of states): 14 to 15 s each on 16 vCPUs (AMD EPYC).", "Of these, the runs added for the analysis of the shells used 3.7 vCPU-minutes.", "Of these, the runs added for the analysis of the band edges used 4.0 vCPU-minutes."]}}